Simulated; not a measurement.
{"formula": "Y3Ga3Al", "space_group": "C2/m", "property": "relaxed structure and formation energy", "method": {"name": "r²SCAN", "program": "dft", "known_error": "On alloys and other crystals with few anions or none in our tests, it missed measured formation enthalpies by 0.05 eV per atom and volumes by 1.5% on average. Its competing phases and elements may have used any of our builds. Put on one zero, their energies agreed within 0.13 meV per atom in nine of ten, but about one magnetic run in fifty ended in another state."}, "notes": ["A learned potential took the relaxation's first steps, and DFT finished it. No distortion of lower symmetry was looked for, except any that an order of spins or orbitals brings, so the crystal may be unstable against one.", "The hull is built from a list of measured and predicted phases of these elements, in the same method. Most of those were relaxed by a learned potential and then loosely by DFT, which in a few left the potential's cell as it was.", "In our tests the cohesive energies of 22 transition metals missed by 0.4 eV per atom on average, and a compound carries its elements' errors in proportion.", "The states at the Fermi level are averaged over about 0.1 eV.", "A label such as Y1 counts that element's sites, in the structure's order.", "The formation energy is relative to hcp Y (ferromagnetic in r²SCAN, unlike the real metal; the moments lower that metal by about 40 meV per Y atom), α-Ga and fcc Al.", "Our list of phases has no other structure of this formula, so none was compared.", "r²SCAN can give a metal moments that are too large, or that the real one lacks, and can choose the wrong order."], "caution": "Some of these results are doubtful; see the notes after them.", "structure": {"cell": {"a": 10.888, "b": 4.324, "c": 14.156, "beta": 110.13}, "sites": [["Y", "4i", 0.0211, 0, 0.376], ["Y", "4i", 0.1046, 0, 0.9227], ["Y", "4i", 0.2406, 0, 0.224], ["Ga", "4i", 0.3717, 0, 0.4561], ["Ga", "4i", 0.3914, 0, 0.9254], ["Ga", "4i", 0.4678, 0, 0.7707], ["Al", "4i", 0.2617, 0, 0.6045]], "relaxed_in": "r²SCAN", "before_relaxation": {"source": "a calculated one from the Alexandria database", "space_group": "C2/m", "cell": {"a": 10.94, "b": 4.354, "c": 14.145, "beta": 109.96}, "sites": [["Y", "4i", 0.0197, 0, 0.3759], ["Y", "4i", 0.1064, 0, 0.9236], ["Y", "4i", 0.2385, 0, 0.2234], ["Ga", "4i", 0.3692, 0, 0.4548], ["Ga", "4i", 0.3892, 0, 0.9251], ["Ga", "4i", 0.4738, 0, 0.7718], ["Al", "4i", 0.2644, 0, 0.6071]]}}, "values": {"formation_energy_eV_per_atom": -0.72, "energy_above_hull_meV_per_atom": 7, "cohesive_energy_eV_per_atom": 4.22, "band_gap_eV": 0.0, "states_at_fermi_level_per_eV_per_atom": 0.39, "unenhanced_sommerfeld_coefficient_mJ_per_K2_per_mol_of_atoms": 0.93, "density_g_per_cm3": 5.34, "volume_Å3_per_atom": 22.35, "magnetic_order": "ferromagnetic", "kind_of_order_is_decided_in_this_method": false, "net_moment_μB_per_formula_unit": 1.27, "dimensions_of_bonding": 3, "is_polar": false, "nearest_neighbours_Å": {"Ga–Ga": 2.57, "Ga–Al": 2.58, "Y–Ga": 3.02}, "neighbours": {"Y1": "6 Ga (2 at 3.03, 2 at 3.13 and 2 at 3.14 Å), 4 Al (2 at 3.15, 1 at 3.18 and 1 at 3.39 Å) and 4 Y (1 at 3.69, 1 at 3.73 and 2 at 3.76 Å) [1 more Ga at 3.59 Å]", "Y2": "7 Ga at 3.04 to 3.18 Å and 6 Y at 3.61 to 3.84 Å", "Y3": "6 Ga (2 at 3.02, 1 at 3.10 and 3 at 3.15 Å), 2 Al at 3.26 Å and 6 Y at 3.61 to 3.77 Å", "Ga1": "3 Al (2 at 2.58 and 1 at 2.75 Å), 1 Ga at 2.64 Å and 5 Y (1 at 3.10, 2 at 3.13 and 2 at 3.14 Å)", "Ga2": "2 Ga at 2.57 and 2.60 Å (103° apart) and 7 Y at 3.02 to 3.18 Å", "Ga3": "1 Ga at 2.60 Å, 1 Al at 2.63 Å (Ga–Ga–Al 109°) and 7 Y (2 at 3.03, 2 at 3.05 and 3 at 3.15 Å)", "Al": "4 Ga (2 at 2.58, 1 at 2.63 and 1 at 2.75 Å) and 6 Y at 3.15 to 3.39 Å"}, "shortest_distances_of_other_pairs_Å": {"Al–Al": 3.6}, "lowest_mixture_of_other_formulas": [{"formula": "YGa", "space_group": "Cmcm", "share_of_atoms": 0.571, "formation_energy_eV_per_atom": -0.764, "structure_is_from": "the Materials Project"}, {"formula": "YAl2", "space_group": "Fd-3m", "share_of_atoms": 0.214, "formation_energy_eV_per_atom": -0.581, "structure_is_from": "the Materials Project"}, {"formula": "YGa2", "space_group": "P6/mmm", "share_of_atoms": 0.214, "formation_energy_eV_per_atom": -0.773, "structure_is_from": "the Materials Project"}], "energy_above_that_mixture_meV_per_atom": 7}, "notes_on_the_results": {"notes": ["The relaxed crystal is itself among the listed phases, one from Alexandria.", "The magnetic order is undecided, since the lowest states are too close to rank with confidence."]}, "run_times": {"relaxation_and_ground_state": ["The learned potential PET-MAD, first guess at the structure, which DFT may not use (14 atoms): 13 s on 4 vCPUs (AMD EPYC).", "r²SCAN single point, 2 runs (14 atoms): 19 s (120 k-points, light settings) and 32 s (36 k-points, spin-polarised) on 4 vCPUs (AMD EPYC).", "r²SCAN single point, 29 runs (spin-polarised): from 13 s (14 atoms, 120 k-points, light settings) to 66 s (28 atoms, 192 k-points) on 16 vCPUs (AMD EPYC), summing to 16 min.", "r²SCAN relaxation (14 atoms, 144 k-points, spin-polarised, 5 steps): 29 s on 16 vCPUs (AMD EPYC).", "r²SCAN single point with band energies (14 atoms, 384 k-points, bands at 236 k-points, spin-polarised): 55 s on 16 vCPUs (AMD EPYC).", "Together these used 4.7 vCPU-hours."]}}